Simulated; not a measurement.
{"formula": "C16H12BF4FeNO2", "space_group": "P-1", "property": "effective masses", "method": {"name": "r²SCAN+rVV10 without spin–orbit coupling or phonons, as the bare bands' conductivity masses, averaged over each edge's carriers at 300 K", "program": "The DFT code and BoltzTraP2 26.3.1"}, "notes": ["A carrier's mass is the harmonic mean over directions.", "The distance to the next band is the least at one k-point, among the states within 0.1 eV of the edge.", "A density-of-states mass gives the effective density of states at 300 K, and can lie under the conductivity mass where a band isn't parabolic.", "Values are capped at 50 mₑ. A heavier mass is only rough, and the interpolation's noise can make it far too light.", "Coordinates of k are in the reciprocal axes of the conventional cell.", "The remaining notes are on the crystal's structure and ground state.", "In a crystal of molecules, the gap in r²SCAN+rVV10 was typically 35 to 45% narrower than by G₀W₀ in our tests."], "caution": "Some of these results are doubtful; see the notes after them.", "structure": {"cell": {"a": 7.7, "b": 9.153, "c": 10.698, "alpha": 89.27, "beta": 78.52, "gamma": 82.22}, "sites": [["N", "2i", 0.2109, 0.1505, 0.2897], ["H", "2i", 0.0457, 0.8422, 0.6018], ["H", "2i", 0.0734, 0.7557, 0.0706], ["H", "2i", 0.0453, 0.1655, 0.6043], ["H", "2i", 0.1497, 0.5092, 0.3217], ["H", "2i", 0.16, 0.4532, 0.554], ["H", "2i", 0.2836, 0.2496, 0.8815], ["H", "2i", 0.3689, 0.3797, 0.0782], ["H", "2i", 0.3595, 0.6356, 0.8564], ["H", "2i", 0.372, 0.1691, 0.6084], ["H", "2i", 0.4117, 0.5161, 0.6434], ["H", "2i", 0.4128, 0.8384, 0.5996], ["H", "2i", 0.4753, 0.1436, 0.1999], ["Fe", "2i", 0.1228, 0.1673, 0.1278], ["B", "2i", 0.3435, 0.7351, 0.2635], ["C", "2i", 0.0021, 0.2864, 0.9927], ["C", "2i", 0.0408, 0.4751, 0.2839], ["C", "2i", 0.049, 0.941, 0.8218], ["C", "2i", 0.074, 0.4067, 0.1622], ["C", "2i", 0.0719, 0.6385, 0.8868], ["C", "2i", 0.0943, 0.155, 0.4018], ["C", "2i", 0.1466, 0.1599, 0.5178], ["C", "2i", 0.132, 0.5029, 0.6484], ["C", "2i", 0.1893, 0.2932, 0.9657], ["C", "2i", 0.2364, 0.3591, 0.0715], ["C", "2i", 0.2492, 0.6089, 0.816], ["C", "2i", 0.2656, 0.0159, 0.053], ["C", "2i", 0.2769, 0.542, 0.6986], ["C", "2i", 0.326, 0.163, 0.5195], ["C", "2i", 0.3849, 0.1506, 0.2914], ["C", "2i", 0.4463, 0.1588, 0.4039], ["O", "2i", 0.1656, 0.0076, 0.7893], ["O", "2i", 0.3515, 0.915, 0.9998], ["F", "2i", 0.1779, 0.8096, 0.245], ["F", "2i", 0.3232, 0.6824, 0.3885], ["F", "2i", 0.3987, 0.618, 0.1755], ["F", "2i", 0.4706, 0.8339, 0.2444]], "relaxed_in": "r²SCAN+rVV10", "starting_structure": "a measured one from the Crystallography Open Database"}, "values": {"electron_mass_mₑ": 36, "electron_masses_by_direction_mₑ": {"at 8° from [1−10]": 18, "at 12° from the normal to the ab plane": 39, "at 18° from [110]": "over 50"}, "electron_density_of_states_mass_mₑ": 13, "effective_density_of_conduction_states_at_300_K_per_cm3": 1.2e+21, "conduction_bottom_at": "zone-boundary point k = (0, 0.5, 0)", "distance_to_the_next_conduction_band_eV": 0.16, "hole_mass_mₑ": 18, "hole_masses_by_direction_mₑ": {"at 5° from a": 10, "at 22° from the normal to the ab plane": 24, "at 20° from the normal to the ac plane": 39}, "hole_density_of_states_mass_mₑ": 8.9, "effective_density_of_valence_states_at_300_K_per_cm3": 6.6e+20, "valence_top_at": "Γ", "distance_to_the_next_valence_band_eV": 0.11}, "ground_state": {"method": "r²SCAN+rVV10", "program": "dft", "energy_above_hull_meV_per_atom": 219, "magnetic_order": "none"}, "notes_on_the_results": {"notes": ["Electrons, whose edge lies at the zone-boundary point k = (0, 0.5, 0): 18.5 mₑ at 8° from [1−10], 39.0 at 12° from the normal to the ab plane and 260 at 18° from [110], with a harmonic mean of 35.9. Their density-of-states mass, with all bands and valleys, is 12.9 mₑ. At the edge's own wavevector, the next band lies 0.29 eV higher. Among the states within 0.1 eV of the edge, that vertical distance falls to about 0.16 eV.", "HSE06 puts the conduction bottom at zone-boundary point k = (0.5, 0.5, 0), so the electrons' masses may differ from these.", "The remaining notes are on the crystal's structure and ground state.", "Its volume ends 9% smaller than in the measured structure from which it began. The calculation leaves out thermal and zero-point expansion."], "on_the_method": {"known_error": "We have no test on crystals of molecules or on bands as narrow as its electrons' and holes', whose masses depend strongly on the functional, and whose real carriers often hop as small polarons."}}, "run_times": {"this_property": ["r²SCAN+rVV10 single point with band energies, 4 runs (74 atoms, 18 k-points): from 22 s (bands at 42 k-points) to 2.0 min (bands at 320 k-points) on 16 vCPUs (Intel Xeon), summing to 4.3 min.", "BoltzTraP2, band interpolation and Boltzmann transport (74 atoms, 9 bands, 131 irreducible k-points): 2 s on 4 vCPUs (Intel Xeon).", "Together these used 69 vCPU-minutes."]}}